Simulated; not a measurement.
{"formula": "CaGe2", "space_group": "P6_3mc", "property": "orbital make-up of the electronic states", "method": {"name": "r²SCAN, with Löwdin's projections of the states", "program": "our DFT code", "known_error": "In our tests on 61 crystals, our DFT code and VASP agreed within 0.05 eV on a centre and 1 point on a share nine times in ten, but another choice of orbitals often changes a share by 10 to 60% of itself, and typically moves a centre by 0.1 eV, or by 0.3 for an early metal's d and 0.7 for a metal's p."}, "notes": ["Our DFT code projects the states on free atoms' orbitals, made orthogonal by Löwdin's method, and our own script averages over energy, so counts and shares are approximate.", "A shell's centre is the mean energy of the middle 80% of its filled states, over all its element's atoms, and its marks are the means around their 10% and 90% points. Its count includes its share of the bonds, so a formally empty shell has one too.", "Energies are from the Fermi level, and states are counted down to −17 eV. A shell may have gaps between its marks, so its centre is a mean and needn't be a level. Weight in a distant band can pull a mark far out, and the centre too.", "Densities of states are of both spins, and are converged to about 5%, except beside narrow peaks and in dips. Those at the Fermi level are averaged over about 0.1 eV, so beside a steep edge they take in its tail.", "The rest of the states lies in shells that aren't named, such as most elements' outer s, or in no orbital, as between the atoms. Most metals' empty p shells aren't projected on, so their neighbours' counts and shares take in part of that weight.", "The empty d shell of Ca is projected on for the shares, and not for the counts.", "The d shell of Ca is wide enough to take in part of the neighbours' states, so its weight at the Fermi level can be too high."], "structure": {"cell": {"a": 4.001, "c": 10.148}, "sites": [["Ca", "2b", "1/3", "2/3", 0], ["Ge", "2a", 0, 0, 0.2077], ["Ge", "2b", "1/3", "2/3", 0.3124]], "relaxed_in": "r²SCAN", "starting_structure": "a calculated one from the Materials Project"}, "values": {"filled_shells": {"Ge 4s": {"electrons_per_atom": 1.5, "centre_eV": -9.38, "lower_mark_eV": -12.1, "upper_mark_eV": -4.9}, "Ge 4p": {"electrons_per_atom": 3.1, "centre_eV": -3.74, "lower_mark_eV": -8.6, "upper_mark_eV": -1.9}}, "states_at_the_fermi_level_per_eV_per_atom": 0.093, "mean_states_per_eV_per_atom_in_ranges_from_the_fermi_level": {"−1.5 to 0 eV": 0.08, "−0.3 to 0 eV": 0.035, "0 to 0.3 eV": 0.23, "0 to 1.5 eV": 0.68}, "shares_at_the_fermi_level_percent": {"Ge 4p": 43, "Ca 3d": 25, "Ge 4s": 19, "the rest": 13}, "states_at_the_fermi_level_per_eV_per_atom_of_its_element": {"Ca 3d": 0.07, "Ge 4s": 0.027, "Ge 4p": 0.06}}, "ground_state": {"method": "r²SCAN", "program": "our DFT code", "energy_above_hull_meV_per_atom": 0, "magnetic_order": "none"}, "notes_on_the_results": {"notes": ["Within 1.5 eV of the Fermi level the density of states, per eV and atom and averaged over about 0.1 eV, is highest (1.20) at +1.45 eV. Within 1.5 eV of the Fermi level it is lowest (0.026) at −0.20 eV."]}, "run_times": {"this_property": ["Our DFT code, r²SCAN single point with density of states, 2 runs (6 atoms, 400 k-points, 2,527-point k-mesh for the density of states): 30 to 35 s each on 4 vCPUs (AMD EPYC).", "Of these, the runs added for the analysis of the shells (methods run: r²SCAN) used 2.3 vCPU-minutes.", "Of these, the runs added for the analysis of the Fermi level (methods run: r²SCAN) used 2.0 vCPU-minutes.", "A calculation may also rest on runs that weren't added for it."]}}